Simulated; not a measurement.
{"formula": "RhPt2Ga2", "space_group": "P-3m1", "property": "electric field gradients and quadrupole couplings", "method": {"name": "r²SCAN", "program": "dft", "known_error": "In our tests on 74 crystals, 83 quadrupole couplings of various elements lay typically 10% from the measured ones, and within 25% four times in five, though small ones can be far off."}, "notes": ["Spin–orbit coupling is left out, which can move the gradients at and beside Pt. In our tests it moved some heavy elements' by next to nothing, and Bi's in Bi₂Se₃ by over half."], "caution": "Some of these results are doubtful; see the notes after them.", "structure": {"cell": {"a": 4.137, "c": 5.2}, "sites": [["Rh", "1a", 0, 0, 0], ["Pt", "2d", "1/3", "2/3", 0.3308], ["Ga", "2d", "1/3", "2/3", 0.8156]], "relaxed_in": "r²SCAN", "starting_structure": "a calculated one from the Alexandria database"}, "values": {"sites": null}, "ground_state": {"method": "r²SCAN", "program": "dft", "energy_above_hull_meV_per_atom": 32, "magnetic_order": "none"}, "notes_on_the_results": {"notes": ["The gradients are for atoms at rest. Vzz is the tensor's principal value of largest size, in 10²¹ V/m², and η its asymmetry. None is given as a value, since a gradient at Pt didn't settle.", "The gradient at Pt didn't settle, since its Vzz of about +0.60 changes by 0.20 on a coarser mesh of k-points.", "Vzz at other sites: Rh −4.24, Ga +2.05.", "At another element's site that isn't called unsure, a coarser mesh of k-points may change the gradient by up to a quarter, or by 0.04 × 10²¹ V/m² where it is small."]}, "run_times": {"this_property": ["r²SCAN single point with electric field gradients (5 atoms, 6,174 k-points, 800 eV cutoff): 24 s on 16 vCPUs (AMD EPYC).", "r²SCAN single point with electric field gradients (5 atoms, 2,250 k-points, 800 eV cutoff): 32 s on 4 vCPUs (AMD EPYC).", "Together these used 8.5 vCPU-minutes."]}}